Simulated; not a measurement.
{"formula": "Hf2CP", "space_group": "R-3m", "property": "relaxed structure and formation energy", "method": {"name": "r²SCAN", "program": "dft", "known_error": "On compounds other than oxides and halides in our tests, it missed measured formation enthalpies by 0.06 eV per atom and volumes by 1.6% on average. Its competing phases and elements may have used any of our builds. Put on one zero, their energies agreed within 0.13 meV per atom in nine of ten, but about one magnetic run in fifty ended in another state."}, "notes": ["A learned potential took the relaxation's first steps, and DFT finished it. No distortion of lower symmetry was looked for, except any that an order of spins or orbitals brings, so the crystal may be unstable against one.", "The values with spin–orbit coupling rest on a further run, with no atom moved. All the others leave it out.", "The hull is built from a list of measured and predicted phases of these elements, in the same method. Most of those were relaxed by a learned potential and then loosely by DFT, which in a few left the potential's cell as it was.", "In our tests the cohesive energies of 22 transition metals missed by 0.4 eV per atom on average, and a compound carries its elements' errors in proportion.", "The states at the Fermi level are averaged over about 0.1 eV."], "structure": {"cell": {"a": 3.439, "c": 17.682}, "sites": [["Hf", "6c", 0, 0, 0.2627], ["C", "3a", 0, 0, 0], ["P", "3b", 0, 0, 0.5]], "relaxed_in": "r²SCAN", "before_relaxation": {"source": "a calculated one from the Alexandria database", "space_group": "R-3m", "cell": {"a": 3.438, "c": 17.798}, "sites": [["Hf", "6c", 0, 0, 0.2631], ["C", "3a", 0, 0, 0], ["P", "3b", 0, 0, 0.5]]}}, "values": {"formation_energy_eV_per_atom": -1.2, "energy_above_hull_meV_per_atom": 62, "cohesive_energy_eV_per_atom": 7.13, "band_gap_eV": 0.0, "states_at_fermi_level_per_eV_per_atom": 0.29, "unenhanced_sommerfeld_coefficient_mJ_per_K2_per_mol_of_atoms": 0.68, "density_g_per_cm3": 11.0, "volume_Å3_per_atom": 15.09, "magnetic_order": "none", "formation_energy_with_spin_orbit_eV_per_atom": -1.197, "band_gap_with_spin_orbit_eV": 0.0, "states_at_fermi_level_with_spin_orbit_per_eV_per_atom": 0.29, "dimensions_of_bonding": 3, "is_polar": false, "nearest_neighbours_Å": {"Hf–C": 2.35, "Hf–P": 2.61}, "neighbours": {"Hf": "3 C at 2.35 Å, 3 P at 2.61 Å and 9 Hf (3 at 3.19 and 6 at 3.44 Å) [HfC₃P₃ octahedron, angles 82 to 94°]", "C": "6 Hf at 2.35 Å", "P": "6 Hf at 2.61 Å"}, "lowest_mixture_of_other_formulas": [{"formula": "Hf4C3P", "space_group": "P6_3/mmc", "share_of_atoms": 0.667, "formation_energy_eV_per_atom": -1.174, "structure_is_from": "OQMD"}, {"formula": "HfP", "space_group": "P6_3/mmc", "share_of_atoms": 0.333, "formation_energy_eV_per_atom": -1.437, "structure_is_from": "the Materials Project"}], "energy_above_that_mixture_meV_per_atom": 62}, "notes_on_the_results": {"notes": ["Through its 3 C and 3 P, Hf shares edges with 12 Hf, and corners with 6 Hf (Hf–C/P–Hf 180°).", "The formation energy is relative to hcp Hf, graphite and black P (measured enthalpies usually start from red P or else from white P, which lies higher).", "Another structure of this formula, one from Alexandria in space group P6_3/mmc, lies 37 meV per atom below the crystal. That structure has a formation energy of −1.237 eV per atom and 15.2 Å³ per atom, and is listed with 8 atoms in its primitive cell. On its own mesh of k-points, that structure's gap is zero in r²SCAN.", "No lower state came from starting with parallel spins."]}, "run_times": {"relaxation_and_ground_state": ["The learned potential PET-MAD, first guess at the structure, which DFT may not use (4 atoms): 12 s on 4 vCPUs (Intel Xeon).", "r²SCAN single point, 4 runs (4 atoms): from 4 s (500 k-points, light settings) to 7 s (500 k-points, spin-polarised, light settings) on 4 vCPUs (Intel Xeon), summing to 23 s.", "r²SCAN relaxation (4 atoms, 784 k-points, 6 steps): 13 s on 4 vCPUs (Intel Xeon).", "r²SCAN relaxation (4 atoms, 4,000 k-points, 5 steps): 7 s on 16 vCPUs (AMD EPYC).", "r²SCAN single point with band energies (4 atoms, 864 k-points, bands at 396 k-points): 13 s on 4 vCPUs (Intel Xeon).", "r²SCAN single point with density of states (4 atoms, 2,916 k-points): 19 s on 4 vCPUs (Intel Xeon).", "r²SCAN+SOC single point with density of states (4 atoms, 2,916 k-points): 12 s on 16 vCPUs (AMD EPYC).", "Together these used 10 vCPU-minutes."]}}